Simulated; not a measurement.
{"formula": "Fe3(AsO4)2(O2)4", "space_group": "P1", "property": "refractive index and optical absorption", "method": {"name": "r²SCAN+U by independent particles, moved to HSE06's gap, without excitons, local fields, phonons or spin–orbit coupling", "program": "dft", "known_error": "We have no test on magnets, and in our tests on 54 other crystals with direct gaps over 1.2 eV, it missed the refractive index measured below the gap by 3% on average."}, "notes": ["In a magnet one shift for all transitions is crude, and those within an ion's own shell, which colour many such crystals, are missing.", "The onsets share the error of HSE06's gap. In our tests on 44 magnetic insulators of 3d metals, HSE06 missed the measured gap, mostly an edge of absorption, by 0.7 eV on average, and was usually too wide.", "Coordinates of k are in the reciprocal axes of the conventional cell.", "The remaining notes are on the crystal's structure and ground state.", "In our tests on oxides, the gap in r²SCAN with a U missed measured ones by 0.5 eV on average, and was about as often too wide as too narrow.", "r²SCAN+U can choose the wrong magnetic order, or give one to a crystal that really has none."], "caution": "The crystal's structure or ground state is in some doubt; see the notes after the results.", "values": {"refractive_index_at_long_wavelengths": 1.79, "electronic_permittivity": 3.22, "refractive_index_at_589_nm": 1.85, "refractive_index_at_589_nm_by_polarisation": {"at 44° from c": 1.81, "at 30° from a": 1.86, "at 46° from c": 1.89}, "birefringence_at_long_wavelengths": 0.058, "birefringence_at_589_nm": 0.075, "abbe_number": 16, "onset_of_direct_absorption_at_1_per_μm_eV": 3.42, "onset_above_band_gap_eV": 0.16, "onset_of_direct_absorption_at_10_per_μm_eV": 3.89, "direct_absorption_at_589_nm_per_μm": 0, "efficiency_of_an_ideal_solar_cell_0.5_μm_thick_by_direct_absorption_percent": 1.5}, "structure": {"cell": {"a": 4.722, "b": 7.942, "c": 8.072, "alpha": 81.39, "beta": 77.02, "gamma": 75.25}, "sites": [["Fe", "1a", 0, 0, 0], ["Fe", "1a", 0.2308, 0.6983, 0.7794], ["Fe", "1a", 0.6876, 0.3499, 0.3894], ["As", "1a", 0.5762, 0.0094, 0.7068], ["As", "1a", 0.6542, 0.689, 0.0718], ["O", "1a", 0.0082, 0.4204, 0.4772], ["O", "1a", 0.0719, 0.7968, 0.43], ["O", "1a", 0.1551, 0.325, 0.3554], ["O", "1a", 0.1662, 0.914, 0.3408], ["O", "1a", 0.3072, 0.1093, 0.8597], ["O", "1a", 0.3305, 0.7623, 0.9924], ["O", "1a", 0.4133, 0.5063, 0.6133], ["O", "1a", 0.5024, 0.8354, 0.6437], ["O", "1a", 0.5312, 0.4589, 0.7499], ["O", "1a", 0.5759, 0.549, 0.2426], ["O", "1a", 0.648, 0.1487, 0.5347], ["O", "1a", 0.6874, 0.2359, 0.0393], ["O", "1a", 0.731, 0.8618, 0.1357], ["O", "1a", 0.832, 0.1918, 0.1663], ["O", "1a", 0.9003, 0.9371, 0.7865], ["O", "1a", 0.9218, 0.5893, 0.9184]], "relaxed_in": "r²SCAN+U (U = 2.5 eV on Fe)", "starting_structure": "a calculated one from the Alexandria database"}, "ground_state": {"method": "r²SCAN+U", "program": "dft", "energy_above_hull_meV_per_atom": 139, "magnetic_order": "ferrimagnetic", "kind_of_order_is_decided_in_this_method": false}, "notes_on_the_results": {"notes": ["Every transition is moved up by 1.51 eV, which makes the least direct gap 3.38 eV, as in HSE06. The band gap in HSE06 is 3.27 eV, and without a phonon or the flip of a spin nothing is absorbed between the two.", "The transition across r²SCAN+U's least direct gap, at a point near k = (−0.18, 0.13, 0.09), is forbidden or nearly so: its Kane energy 2|p|²/m is under 0.01 eV. No transition at that point up to 3.0 eV higher has a mean Kane energy of 1 eV.", "The polarisations' onsets lie close together: their spread, from where one reaches 1 per μm to where all do, is 0.03 eV.", "Up to 10 eV, the mean ε₂, smoothed by 0.1 eV, has peaks of 3.4 at 4.4 eV, 1.8 at 7.5 eV, 2.1 at 8.1 eV and 1.6 at 9.4 eV.", "The remaining notes are on the crystal's structure and ground state.", "The crystal's relaxation began in space group P-1 with 21 atoms in the primitive cell, and didn't keep that symmetry.", "The crystal holds O₂ or O₃ units that are hardly reduced. They gain from oxygen's fitted energy without having reacted, so it looks more stable than it is.", "The magnetic order is undecided, since the order that was lowest in rougher runs has no final run on this structure.", "The pattern of the opposed spins is in doubt, since the order that was lowest in rougher runs seems to lack a change of structure by which the ground state gained."]}, "run_times": {"this_property": ["HSE06 single point with band energies (21 atoms, 32 k-points, bands at 9 k-points, spin-polarised): 1.7 min on 16 vCPUs (Intel Xeon).", "r²SCAN+U single point with independent-particle optics (21 atoms, 140 k-points, 70-point k-mesh for the optics, 166 bands, k·p interpolation between the k-points, spin-polarised): 90 s on 16 vCPUs (AMD EPYC).", "r²SCAN+U single point with independent-particle optics (21 atoms, 140 k-points, 1 k-point for the optics, 45 empty bands, spin-polarised): 1.7 min on 16 vCPUs (AMD EPYC).", "Together these used 78 vCPU-minutes."]}}